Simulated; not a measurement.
{"formula": "Fe3Rh", "space_group": "P4/mmm", "property": "electric field gradients and quadrupole couplings", "method": {"name": "r²SCAN", "program": "dft", "known_error": "In our tests on 74 crystals, none a known magnet or with a U, 83 quadrupole couplings lay typically 10% from the measured ones, but small ones can be far off, and in four salts with nearly degenerate d orbitals Fe's Mössbauer splittings were mostly 1.6 to 3 times too large."}, "notes": ["The gradients are for atoms at rest. Vzz is the tensor's principal value of largest size. A site's number counts its element's sites in the structure's order.", "The gradients are those of the magnetic state, whose order, uneven filling of the orbitals or slight distortion can give a site a gradient or an asymmetry that the structure's symmetry forbids. Where it makes a site's atoms differ, the largest is given.", "The remaining notes are on the crystal's structure and ground state.", "r²SCAN can give a metal moments that are too large, or that the real one lacks, and can choose the wrong order."], "caution": "Some of these results are doubtful; see the notes after them.", "values": {"sites": {"Fe1": {"Vzz_1e21_V_per_m2": 0.85, "asymmetry": 0.0, "Vzz_axis": "along c"}, "Fe2": {"Vzz_1e21_V_per_m2": -0.14, "asymmetry": 0.0, "Vzz_axis": "along c"}, "Rh": {"Vzz_1e21_V_per_m2": 0.32, "asymmetry": 0.0}}}, "structure": {"cell": {"a": 2.921, "c": 5.891}, "sites": [["Fe", "1a", 0, 0, 0], ["Fe", "2h", 0.5, 0.5, 0.2404], ["Rh", "1b", 0, 0, 0.5]], "relaxed_in": "r²SCAN", "starting_structure": "a calculated one from the Alexandria database"}, "ground_state": {"method": "r²SCAN", "program": "dft", "energy_above_hull_meV_per_atom": 0, "magnetic_order": "ferromagnetic"}, "notes_on_the_results": {"notes": ["By Löwdin's projections, Fe1's d orbitals hold 6.80 electrons, and dxy + dx²−y² − (dxz + dyz)/2 − dz² is +0.02, with z along the axis of Vzz; Fe2's d orbitals hold 6.59 electrons, and dxy + dx²−y² − (dxz + dyz)/2 − dz² is 0.00, with z along the axis of Vzz. These counts move charge from anions to cations, so they compare only between sites with like neighbours, and to about 0.03 electron. A positive imbalance makes Vzz more positive, but uneven p orbitals, which aren't counted, often outweigh it.", "At Rh, a coarser mesh of k-points may change the gradient by up to a quarter, or by 0.04 × 10²¹ V/m² where it is small.", "The remaining notes are on the crystal's structure and ground state.", "The ground state leaves out spin–orbit coupling, which is strong on Rh, and can change or remove the moments, and with them the order and any gap."]}, "run_times": {"this_property": ["r²SCAN single point with electric field gradients, 2 runs (4 atoms, spin-polarised): 33 s (7,938 k-points) and 73 s (20,184 k-points) on 16 vCPUs (AMD EPYC).", "r²SCAN single point (4 atoms, 4,096 k-points, spin-polarised): 70 s on 4 vCPUs (AMD EPYC).", "Together these used 33 vCPU-minutes."]}}